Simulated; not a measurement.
{"formula": "HfTi6Sn6", "space_group": "P6/mmm", "property": "magnetic ground state among collinear orders", "method": {"name": "r²SCAN", "program": "dft", "known_error": "On metals with no moment on V to Ni or in an f shell in our tests, it told rightly whether a magnet has a net moment or is an antiferromagnet in 4 of 7, gave moments to 7 of 18 that have no magnetic order, and made weak magnets' moments several times too large. Its competing phases and elements may have used any of our builds. Put on one zero, their energies agreed within 0.13 meV per atom in nine of ten, but about one magnetic run in fifty ended in another state."}, "notes": ["The moments are spins alone, and a site's is that within a sphere whose radius is about 0.4 of its atom's shortest bond.", "A label such as Sn1 counts that element's sites, in the structure's order.", "The values with spin–orbit coupling rest on a further run, with no atom moved and the spins started along c. All the others leave it out.", "r²SCAN can give a metal moments that are too large, or that the real one lacks, and can choose the wrong order."], "caution": "Some of these results are doubtful; see the notes after them.", "values": {"magnetic_order": "antiferromagnetic", "kind_of_order_is_decided_in_this_method": true, "net_moment_μB_per_formula_unit": 0.0, "site_moments_μB": {"Hf": [0.11, -0.11], "Ti": [0.71, -0.71], "Sn1": [0.03, -0.03], "Sn3": [0.07, -0.07]}, "with_spin_orbit": {"sizes_of_spin_moments_μB": {"Ti": 0.71}}, "without_it_on_the_same_k_points": {"sizes_of_spin_moments_μB": {"Ti": 0.71}}, "list_of_orders": [{"order": "the ground state's order (spins opposed in none of the Ti–Ti pairs at 2.83 Å, none at 4.69 Å and all at 4.83 Å)", "energy_meV_per_magnetic_atom": -6.3}, {"order": "parallel spins", "energy_meV_per_magnetic_atom": 0}, {"order": "spins opposed in none of the Ti–Ti pairs at 2.83 Å, all at 4.69 Å and all at 4.83 Å", "energy_meV_per_magnetic_atom": 6.5}, {"order": "spins opposed in none of the Ti–Ti pairs at 2.83 Å, all at 4.69 Å and none at 4.83 Å", "energy_meV_per_magnetic_atom": 9.9}]}, "structure": {"cell": {"a": 5.662, "c": 9.521}, "sites": [["Hf", "1a", 0, 0, 0], ["Ti", "6i", 0.5, 0, 0.2462], ["Sn", "2c", "1/3", "2/3", 0], ["Sn", "2d", "1/3", "2/3", 0.5], ["Sn", "2e", 0, 0, 0.3132]], "relaxed_in": "r²SCAN", "starting_structure": "a calculated one from the Alexandria database"}, "ground_state": {"method": "r²SCAN", "program": "dft", "energy_above_hull_meV_per_atom": 6}, "notes_on_the_results": {"notes": ["By their coarse meshes of k-points, the list's energies can be several meV off.", "Spins are parallel out to 4.69 Å, and opposed in all of the Ti–Ti pairs at 4.83 Å and in none at 4.90 Å. The spins form (001) layers 4.8 Å apart, two up and two down.", "This is the lowest state found from 14 collinear starts. The list's distances and energies, per Ti, are from rougher runs with fewer k-points, on the structure relaxed from parallel spins. With the full k-points, and relaxed only where that promised a gain, this state lies 5.9 meV per Ti below parallel spins. Relaxing this order promised next to no gain, so its structure is the one to which the parallel start relaxed. The list leaves out further states, from +12.2 up."]}}